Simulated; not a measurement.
{"formula": "Zn2CoTeO6", "space_group": "C2/c", "property": "relaxed structure and formation energy", "method": {"name": "r²SCAN+U (U = 2.3 eV on Co)", "program": "dft", "known_error": "On oxides and halides with a U in our tests, it missed measured formation enthalpies by 0.03 eV per atom and volumes by 1% on average. Its competing phases and elements may have used any of our builds. Put on one zero, their energies agreed within 0.13 meV per atom in nine of ten, but about one magnetic run in fifty ended in another state."}, "notes": ["A learned potential took the relaxation's first steps, and DFT finished it. No distortion of lower symmetry was looked for, except any that an order of spins or orbitals brings, so the crystal may be unstable against one.", "The values with spin–orbit coupling rest on a further run, with no atom moved and the spins started along c. All the others leave it out.", "The hull is built from a list of measured and predicted phases of these elements, in the same method. Most of those were relaxed by a learned potential and then loosely by DFT, which in a few left the potential's cell as it was.", "The energies of the metals with a U, and of O₂, F₂ and Cl₂, each have a shift that is fitted to measured formation enthalpies.", "A label such as O1 counts that element's sites, in the structure's order.", "The formation energy is relative to hcp Zn, Co's fitted energy, trigonal Te and O₂'s fitted energy.", "Our list of phases has no other structure of this formula, so none was compared.", "Its gap is called direct or indirect in the zone of the magnetic cell, which is twice as large as the crystal's primitive cell and folds its bands.", "In our tests on oxides, the gap in r²SCAN with a U missed measured ones by 0.5 eV on average, and was about as often too wide as too narrow.", "r²SCAN+U can choose the wrong magnetic order, or give one to a crystal that really has none."], "caution": "Some of these results are doubtful; see the notes after them.", "values": {"formation_energy_eV_per_atom": -1.491, "energy_above_hull_meV_per_atom": 0, "band_gap_eV": 1.52, "gap_is_direct": true, "least_direct_gap_eV": 1.52, "density_g_per_cm3": 5.97, "volume_Å3_per_atom": 11.49, "magnetic_order": "antiferromagnetic", "kind_of_order_is_decided_in_this_method": false, "net_moment_μB_per_formula_unit": 0.0, "formation_energy_with_spin_orbit_eV_per_atom": -1.484, "band_gap_with_spin_orbit_eV": 1.52, "dimensions_of_bonding": 3, "is_polar": false, "nearest_neighbours_Å": {"Te–O": 1.91, "Zn–O": 1.92, "Co–O": 2.05}, "neighbours": {"Zn": "4 O (1 at 1.92, 1 at 1.96 and 2 at 1.97 Å) [ZnO₄ tetrahedron, angles 103 to 115°]", "Co": "6 O (2 at 2.05, 2 at 2.13 and 2 at 2.14 Å) [CoO₆ octahedron, angles 76 to 100°]", "Te": "6 O (2 at 1.91, 2 at 1.92 and 2 at 1.98 Å) [TeO₆ octahedron, angles 83 to 95°]", "O1": "1 Te at 1.91 Å, 1 Zn at 1.92 Å and 1 Co at 2.05 Å", "O2": "1 Zn at 1.96 Å, 1 Te at 1.98 Å and 2 Co at 2.13 and 2.14 Å", "O3": "1 Te at 1.92 Å and 2 Zn at 1.97 Å"}, "shortest_distances_of_other_pairs_Å": {"Co–Co": 3.1, "Zn–Zn": 3.19, "Zn–Co": 3.36}, "lowest_mixture_of_other_formulas": [{"formula": "Zn3TeO6", "space_group": "C2/c", "share_of_atoms": 0.667, "formation_energy_eV_per_atom": -1.561, "structure_is_by_analogy": true}, {"formula": "Co3TeO6", "space_group": "C2/c", "share_of_atoms": 0.333, "formation_energy_eV_per_atom": -1.3, "structure_is_from": "the Materials Project"}], "energy_above_that_mixture_meV_per_atom": -17}, "structure": {"cell": {"a": 9.621, "b": 9.029, "c": 5.34, "beta": 97.7}, "sites": [["Zn", "8f", 0.1852, 0.0965, 0.301], ["Co", "4e", 0, 0.413, 0.25], ["Te", "4e", 0, 0.7626, 0.25], ["O", "8f", 0.1041, 0.251, 0.0804], ["O", "8f", 0.1093, 0.4014, 0.6266], ["O", "8f", 0.1265, 0.0939, 0.6408]], "relaxed_in": "r²SCAN+U (U = 2.3 eV on Co)", "before_relaxation": {"source": "a calculated one from the Alexandria database", "space_group": "C2/c", "cell": {"a": 9.773, "b": 9.14, "c": 5.402, "beta": 97.79}, "sites": [["Zn", "8f", 0.1851, 0.0968, 0.3012], ["Co", "4e", 0, 0.4129, 0.25], ["Te", "4e", 0, 0.7617, 0.25], ["O", "8f", 0.1036, 0.2529, 0.0822], ["O", "8f", 0.1089, 0.4028, 0.6259], ["O", "8f", 0.1268, 0.0945, 0.6417]]}}, "notes_on_the_results": {"notes": ["Through its 4 O, Zn shares corners with 2 Zn (Zn–O–Zn 108°), 3 Co and 4 Te. Through its 6 O, Co shares edges with 2 Co and 3 Te, and corners with 6 Zn. Through its 6 O, Te shares edges with 3 Co, and corners with 8 Zn.", "The relaxed crystal is itself among the listed phases, one from Alexandria.", "The magnetic order is undecided, since the lowest states are too close to rank with confidence.", "Occupations of the d shells' natural orbitals, out of 1 for each spin, with U = 2.3 eV on Co: Co, majority 1.00 × 4, 0.99 and minority 0.99 × 2, 0.13, 0.11, 0.03.", "The electrons with a U may settle in several states, and this is the lowest that a search found in this cell."]}, "run_times": {"relaxation_and_ground_state": ["The learned potential PET-OMat, first guess at the structure, which DFT may not use (20 atoms): 7 s on 4 vCPUs (AMD EPYC).", "r²SCAN+U single point (20 atoms, 48 k-points, spin-polarised): 75 s on 4 vCPUs (Intel Xeon 6975P-C).", "r²SCAN+U search for the lowest filling of the orbitals, 2 runs (spin-polarised, light settings): 17 s (40 atoms, 6 k-points) and 3.8 min (20 atoms, 12 k-points) on 4 vCPUs.", "r²SCAN+U single point, 2 runs (spin-polarised): 3 s (20 atoms, 48 k-points) and 4 s (40 atoms, 90 k-points) on one H100 GPU.", "r²SCAN+U single point, 9 runs: from 9 s (20 atoms, 48 k-points, light settings) to 61 s (20 atoms, 180 k-points, spin-polarised) on 4 vCPUs, summing to 4.2 min.", "r²SCAN+U single point, 9 runs (spin-polarised, light settings): from 11 s (20 atoms, 64 k-points) to 19 s (40 atoms, 24 k-points) on 16 vCPUs (AMD EPYC), summing to 2.3 min.", "r²SCAN+U relaxation (20 atoms, 48 k-points, spin-polarised, 6 steps): 5 s on one H100 GPU.", "r²SCAN+U single point with band energies, 3 runs (40 atoms, spin-polarised): from 4 s (16 k-points, bands at 12 k-points) to 4 s (90 k-points, bands at 46 k-points) on one H100 GPU, summing to 12 s.", "r²SCAN+U+SOC single point with band energies (40 atoms, 16 k-points, bands at 12 k-points): 10 min on 16 vCPUs (Intel Xeon 6975P-C).", "Together these used 4.0 vCPU-hours and 24 s of an H100."]}}